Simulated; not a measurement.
{"formula": "Mg4HgS5", "space_group": "R3m", "property": "Raman spectrum", "method": {"name": "harmonic modes at Γ, from force constants, Born charges and Raman tensors by perturbation theory in r²SCAN, with Placzek's formula for a powder's areas at 532 nm and 300 K, off resonance", "program": "The DFT code, with our own scripts for the modes, their symmetries and their areas", "known_error": "In our tests on 40 insulators, half of 110 measured Raman lines were met within 1.4%, and nine in ten within 7%; the line of largest area was the one that is measured strongest in 8 of 10 crystals (whose spectra we took from memory), and no efficiency was set against a measured one."}, "notes": ["Strongest means of largest area. Widths aren't calculated, and a narrow line may stand taller.", "Only a few kinds of bond are examined in naming a mode's motion, so it may also stretch others.", "Stability away from Γ wasn't calculated.", "The values leave out spin–orbit coupling.", "The remaining notes are on the crystal's structure and ground state.", "The gap in r²SCAN is typically 20 to 30% too narrow, by our tests."], "caution": "Some of these results are doubtful; see the notes after them.", "values": {"lines_allowed_by_symmetry": 18, "strongest_line_cm-1": 205, "strongest_line_percent_of_area": 28, "strongest_line_efficiency_1e-9_per_cm_per_sr": 120, "total_efficiency_1e-9_per_cm_per_sr": 430, "lines": [{"frequency_cm-1": 27, "symmetry": "E", "area_percent_of_strongest": null, "kinetic_energy_and_motion": "Hg 46%, S 32%, Mg 22%"}, {"frequency_cm-1": 52, "symmetry": "E", "area_percent_of_strongest": 37, "kinetic_energy_and_motion": "S 56%, Mg 44%"}, {"frequency_cm-1": 68, "symmetry": "E", "area_percent_of_strongest": 88, "kinetic_energy_and_motion": "S 55%, Mg 44%"}, {"frequency_cm-1": 85, "symmetry": "E", "area_percent_of_strongest": 5, "kinetic_energy_and_motion": "S 55%, Mg 45%"}, {"frequency_cm-1": 90, "symmetry": "A1", "area_percent_of_strongest": 3, "kinetic_energy_and_motion": "Hg 45%, S 34%, Mg 22%"}, {"frequency_cm-1": 141, "symmetry": "A1", "area_percent_of_strongest": 26, "kinetic_energy_and_motion": "S 58%, Mg 42%"}, {"frequency_cm-1": 194, "symmetry": "A1", "area_percent_of_strongest": 17, "kinetic_energy_and_motion": "S 57%, Mg 34%"}, {"frequency_cm-1": 205, "symmetry": "E", "area_percent_of_strongest": 100, "kinetic_energy_and_motion": "S 90%; stretches Hg–S"}, {"frequency_cm-1": 253, "symmetry": "A1", "area_percent_of_strongest": 16, "kinetic_energy_and_motion": "S 66%, Mg 34%"}, {"frequency_cm-1": 278, "symmetry": "A1", "area_percent_of_strongest": 16, "kinetic_energy_and_motion": "S 89%; stretches Hg–S"}, {"frequency_cm-1": 324, "symmetry": "E", "area_percent_of_strongest": "<1", "kinetic_energy_and_motion": "Mg 55%, S 45%; stretches Mg–S"}, {"frequency_cm-1": 326, "symmetry": "E", "area_percent_of_strongest": 2, "kinetic_energy_and_motion": "Mg 56%, S 44%; stretches Mg–S"}, {"frequency_cm-1": 328, "symmetry": "E", "area_percent_of_strongest": 9, "kinetic_energy_and_motion": "Mg 56%, S 44%; stretches Mg–S"}, {"frequency_cm-1": 336, "symmetry": "A1", "area_percent_of_strongest": 3, "kinetic_energy_and_motion": "Mg 55%, S 45%; stretches Mg–S"}, {"frequency_cm-1": 339, "symmetry": "E", "area_percent_of_strongest": 3, "kinetic_energy_and_motion": "Mg 57%, S 43%; stretches Mg–S"}, {"frequency_cm-1": 358, "symmetry": "A1", "area_percent_of_strongest": 13, "kinetic_energy_and_motion": "Mg 65%, S 35%; stretches Mg–S"}, {"frequency_cm-1": 388, "symmetry": "A1", "area_percent_of_strongest": 4, "kinetic_energy_and_motion": "Mg 60%, S 40%; stretches Mg–S"}, {"frequency_cm-1": 406, "symmetry": "A1", "area_percent_of_strongest": 18, "kinetic_energy_and_motion": "Mg 58%, S 42%; stretches Mg–S"}], "optical_modes_by_where_symmetry_allows_them": {"Raman and infrared": "9A1 + 9E"}, "mean_electronic_permittivity": 4.47}, "structure": {"cell": {"a": 4.044, "c": 49.432}, "sites": [["Mg", "3a", 0, 0, 0], ["Mg", "3a", 0, 0, 0.1969], ["Mg", "3a", 0, 0, 0.3988], ["Mg", "3a", 0, 0, 0.7978], ["Hg", "3a", 0, 0, 0.597], ["S", "3a", 0, 0, 0.1472], ["S", "3a", 0, 0, 0.3492], ["S", "3a", 0, 0, 0.5454], ["S", "3a", 0, 0, 0.7482], ["S", "3a", 0, 0, 0.9505]], "relaxed_in": "r²SCAN", "starting_structure": "a calculated one from the Alexandria database"}, "ground_state": {"method": "r²SCAN", "program": "dft", "energy_above_hull_meV_per_atom": 38, "magnetic_order": "none"}, "notes_on_the_results": {"notes": ["Its lines under 50 cm⁻¹ aren't counted among the strongest, in the shares or in the efficiencies. They lie close to the laser's own line, and their areas go nearly as the inverse square of an unsure frequency. As calculated, and in percent of the strongest line above 50 cm⁻¹, the area is 642 at 27 cm⁻¹.", "The line at 68 cm⁻¹ is 88% as strong as the strongest, so a small error could make them change places.", "With a least direct gap of only 1.72 eV in r²SCAN, the Raman strengths are rough, and in our test a gap of 1.2 eV gave ZnO the wrong strongest line. They grow fast as a gap narrows, so any error in the gap shows in them, and a laser of 2.33 eV that is near the real gap, or above it, gives other strengths, by resonance.", "Polar modes are given at their transverse frequencies, with only the Raman area that is scattered within about 15 cm⁻¹ of those. Their longitudinal and oblique waves scatter at other frequencies, up to 422 cm⁻¹, and are left out of the lines, the total and the shares."]}, "run_times": {"this_property": ["r²SCAN DFPT Γ-point phonons, permittivity and Born charges with their ground state (10 atoms, 100 k-points, further k-points of its own for the field's response): 55 s on 16 vCPUs (AMD EPYC).", "r²SCAN DFPT Raman tensors and χ⁽²⁾ with their ground state (10 atoms, 49 k-points, 392-point k-mesh for the density and further k-points of its own for the field's response): 3.3 min on 16 vCPUs (AMD EPYC).", "Together these used 68 vCPU-minutes."]}}